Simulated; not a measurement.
{"formula": "BaAgGe", "space_group": "Pmma", "property": "electric field gradients and quadrupole couplings", "method": {"name": "r²SCAN", "program": "dft", "known_error": "In our tests on 74 crystals, 83 quadrupole couplings of various elements lay typically 10% from the measured ones, and within 25% four times in five, though small ones can be far off."}, "notes": ["The gradients are for atoms at rest. Vzz is the tensor's principal value of largest size. A coupling is the size of eQVzz/h, for the isotope's tabulated quadrupole moment Q (Stone, IAEA, INDC(NDS)-0833, 2021)."], "caution": "Some of these results are doubtful; see the notes after them.", "structure": {"cell": {"a": 4.29, "b": 4.814, "c": 8.415}, "sites": [["Ba", "2e", 0.25, 0, 0.234], ["Ag", "2f", 0.25, 0.5, 0.6006], ["Ge", "2f", 0.25, 0.5, 0.9158]], "relaxed_in": "r²SCAN", "starting_structure": "a calculated one from the Alexandria database"}, "values": {"sites": {"Ba": {"Vzz_1e21_V_per_m2": -4.14, "asymmetry": 0.66, "Vzz_axis": "along b", "isotope": "137Ba", "quadrupole_coupling_size_MHz": 23.6, "highest_NQR_line_MHz": 12.6}, "Ag": {"Vzz_1e21_V_per_m2": 13.8, "asymmetry": 0.82}, "Ge": {"Vzz_1e21_V_per_m2": -8.27, "asymmetry": 0.67, "isotope": "73Ge", "quadrupole_coupling_size_MHz": 39.2, "highest_NQR_line_MHz": 6.29}}}, "ground_state": {"method": "r²SCAN", "program": "dft", "energy_above_hull_meV_per_atom": 49, "magnetic_order": "none"}, "notes_on_the_results": {"notes": ["At Ag and Ge, a coarser mesh of k-points may change the gradient by up to a quarter, or by 0.04 × 10²¹ V/m² where it is small.", "Where the asymmetry is near 1, Vzz's sign and axis say little.", "The remaining notes are on the crystal's structure and ground state.", "Another structure of this formula, one from OQMD in space group Imm2, lies 16 meV per atom below the crystal."]}, "run_times": {"this_property": ["r²SCAN single point with electric field gradients, 2 runs (6 atoms): 6 s (1,100 k-points) and 9 s (2,184 k-points) on 16 vCPUs (AMD EPYC)."]}}